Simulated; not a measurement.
{"formula": "Rb3TeS2", "space_group": "P-62m", "property": "orbital make-up of the electronic states", "method": {"name": "r²SCAN+rVV10, with Löwdin's projections of the states", "program": "our DFT code", "known_error": "In our tests on 61 crystals, our DFT code and VASP agreed within 0.05 eV on a centre and 1 point on a share nine times in ten, but another choice of orbitals often changes a share by 10 to 60% of itself, and typically moves a centre by 0.1 eV, or by 0.3 for an early metal's d and 0.7 for a metal's p."}, "notes": ["Our DFT code projects the states on free atoms' orbitals, made orthogonal by Löwdin's method, and our own script averages over energy, so counts and shares are approximate.", "A shell's centre is the mean energy of the middle 80% of its filled states, over all its element's atoms, and its marks are the means around their 10% and 90% points. Its count includes its share of the bonds, so a formally empty shell has one too.", "Energies are from the valence-band top, and states are counted down to −17 eV. A shell may have gaps between its marks, so its centre is a mean and needn't be a level. Weight in a distant band can pull a mark far out, and the centre too.", "The shares of the highest filled and the lowest empty state are means over any states that are degenerate with them. Those within 0.3 eV can differ, since a flatter band nearby can outweigh that state.", "The rest of the states lies in shells that aren't named, such as most elements' outer s, or in no orbital, as between the atoms. Most metals' empty p shells aren't projected on, so their neighbours' counts and shares take in part of that weight.", "These states are calculated without spin–orbit coupling, which would split Rb 4p and Te 5p.", "The remaining notes are on the crystal's structure and ground state.", "Without spin–orbit coupling, a narrow gap in r²SCAN+rVV10 of a compound of Sb, Te, Hg or Tl can be too wide as well as too narrow.", "With spin–orbit coupling a gap in r²SCAN+rVV10 is usually too narrow, so it needn't be nearer the real one than the gap without."], "values": {"filled_shells": {"Rb 4p": {"electrons_per_atom": 6.0, "centre_eV": -11.14, "lower_mark_eV": -11.6, "upper_mark_eV": -10.7}, "Te 5s": {"electrons_per_atom": 1.8, "centre_eV": -10.18, "lower_mark_eV": -11.9, "upper_mark_eV": -8.2}, "Te 5p": {"electrons_per_atom": 4.8, "centre_eV": -1.55, "lower_mark_eV": -3.9, "upper_mark_eV": -0.2}, "S 3p": {"electrons_per_atom": 4.8, "centre_eV": -2.14, "lower_mark_eV": -5.1, "upper_mark_eV": -0.4}}, "shares_within_0.3_eV_of_the_valence_band_top_percent": {"Te 5p": 88, "S 3p": 8, "the rest": 4}, "shares_within_0.3_eV_of_the_conduction_band_bottom_percent": {"Te 5p": 83, "Te 5s": 11, "the rest": 6}, "shares_of_the_highest_filled_state_percent": {"Te 5p": 86, "S 3p": 11, "the rest": 3}, "shares_of_the_lowest_empty_state_percent": {"Te 5p": 81, "Te 5s": 12, "the rest": 7}}, "structure": {"cell": {"a": 9.24, "c": 6.233}, "sites": [["Rb", "3f", 0.3388, 0, 0], ["Rb", "3g", 0.6246, 0, 0.5], ["Te", "2e", 0, 0, 0.2779], ["S", "4h", "1/3", "2/3", 0.1723]], "relaxed_in": "r²SCAN+rVV10", "starting_structure": "a calculated one from the Open Quantum Materials Database"}, "ground_state": {"method": "r²SCAN+rVV10", "program": "our DFT code", "energy_above_hull_meV_per_atom": 42, "magnetic_order": "none"}, "notes_on_the_results": {"notes": ["The highest energy at which Rb 4p holds most of the states is −10.56 eV, and the next band begins 0.25 eV above that."]}, "run_times": {"this_property": ["Our DFT code, r²SCAN+rVV10 single point with density of states (12 atoms, 80 k-points, 441-point k-mesh for the density of states): 20 s on 16 vCPUs (AMD EPYC)."]}}